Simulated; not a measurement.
{"formula": "Ac2BiScS6", "space_group": "P2_1/c", "property": "Bader charges", "method": {"name": "r²SCAN+rVV10, with Bader's analysis of the density", "program": "our DFT code", "known_error": "In our tests on over 100 crystals, our DFT code's and VASP's mean charges of an element differed by 0.01 e in the median, and by about 0.3 e at most, in perchlorates, where our DFT code's match a calculation with all the electrons."}, "notes": ["A Bader charge is not an oxidation state: in a salt it's usually smaller, and in an alloy it also counts how the atoms share the space.", "Our own script averages the atoms' charges, and gives any maximum of the density on a bond between two like atoms of a non-metal or metalloid to those atoms.", "The values leave out spin–orbit coupling.", "The remaining notes are on the crystal's structure and ground state.", "Without spin–orbit coupling, the gap in r²SCAN+rVV10 of a compound of Pb, Bi or Po can be far wider than the real one, as it is in PbTe and Bi₂Te₃.", "With spin–orbit coupling a gap in r²SCAN+rVV10 is usually too narrow, so it needn't be nearer the real one than the gap without."], "values": {"mean_charges_e": {"Bi": 1.4, "Sc": 1.87, "Ac": 2.12, "S": -1.25}, "mean_basin_volumes_Å3": {"Bi": 20.5, "Sc": 10.1, "Ac": 24.4, "S": 29.2}}, "structure": {"cell": {"a": 6.818, "b": 7.496, "c": 12.054, "beta": 124.3}, "sites": [["Bi", "2a", 0, 0, 0], ["Sc", "2d", 0.5, 0, 0.5], ["Ac", "4e", 0.2169, 0.0923, 0.75], ["S", "4e", 0.1326, 0.1793, 0.443], ["S", "4e", 0.2707, 0.6982, 0.4381], ["S", "4e", 0.3845, 0.0381, 0.2605]], "relaxed_in": "r²SCAN+rVV10", "starting_structure": "a calculated one from the Alexandria database"}, "ground_state": {"method": "r²SCAN+rVV10", "program": "our DFT code", "energy_above_hull_meV_per_atom": 18, "magnetic_order": "none"}, "run_times": {"this_property": ["Our DFT code, r²SCAN+rVV10 single point with Bader charges (20 atoms, 72 k-points): 51 s on 16 vCPUs (Intel Xeon)."]}}